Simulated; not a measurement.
{"formula": "FePdGa2", "space_group": "P4/mmm", "property": "orbital make-up of the electronic states", "method": {"name": "r²SCAN, with Löwdin's projections of the states", "program": "our DFT code", "known_error": "In our tests on 61 crystals, our DFT code and VASP agreed within 0.05 eV on a centre and 1 point on a share nine times in ten, but another choice of orbitals often changes a share by 10 to 60% of itself, and typically moves a centre by 0.1 eV, or by 0.3 for an early metal's d and 0.7 for a metal's p."}, "notes": ["Our DFT code projects the states on free atoms' orbitals, made orthogonal by Löwdin's method, and our own script averages over energy, so counts and shares are approximate.", "A shell's centre is the mean energy of the middle 80% of its filled states, over all its element's atoms, and its marks are the means around their 10% and 90% points. Its count includes its share of the bonds, so a formally empty shell has one too.", "Energies are from the Fermi level, and states are counted down to −12 eV, or −17 for Ga 4s and Ga 4p. A shell may have gaps between its marks, so its centre is a mean and needn't be a level. Weight in a distant band can pull a mark far out, and the centre too.", "Densities of states are of both spins, and are converged to about 5%, except beside narrow peaks and in dips. Those at the Fermi level are averaged over about 0.1 eV, so beside a steep edge they take in its tail.", "The rest of the states lies in shells that aren't named, such as most elements' outer s, or in no orbital, as between the atoms. Most metals' empty p shells aren't projected on, so their neighbours' counts and shares take in part of that weight.", "The remaining notes are on the crystal's structure and ground state.", "r²SCAN puts the magnetic metals Cr, Fe and Co too low in energy beside many of their compounds, so one that has been made can seem unstable, most of all where that element is among its competing phases.", "r²SCAN can give a metal moments that are too large, or that the real one lacks, and can choose the wrong order."], "structure": {"cell": {"a": 2.963, "c": 6.117}, "sites": [["Fe", "1a", 0, 0, 0], ["Pd", "1b", 0, 0, 0.5], ["Ga", "2h", 0.5, 0.5, 0.2276]], "relaxed_in": "r²SCAN", "starting_structure": "a calculated one from the Alexandria database"}, "values": {"filled_shells": {"Fe 3d": {"electrons_per_atom": 6.9, "centre_eV": -1.99, "lower_mark_eV": -4.2, "upper_mark_eV": -0.5}, "Pd 4d": {"electrons_per_atom": 9.3, "centre_eV": -3.67, "lower_mark_eV": -5.7, "upper_mark_eV": -1.8}, "Ga 4s": {"electrons_per_atom": 1.0, "centre_eV": -7.64, "lower_mark_eV": -10.3, "upper_mark_eV": -3.2}, "Ga 4p": {"electrons_per_atom": 2.3, "centre_eV": -4.28, "lower_mark_eV": -8.7, "upper_mark_eV": -1.0}}, "states_at_the_fermi_level_per_eV_per_atom": 0.31, "mean_states_per_eV_per_atom_in_ranges_from_the_fermi_level": {"−1.5 to 0 eV": 0.75, "−0.3 to 0 eV": 0.42, "0 to 0.3 eV": 0.27, "0 to 1.5 eV": 0.34}, "shares_at_the_fermi_level_percent": {"Fe 3d": 51, "Ga 4p": 23, "Pd 4d": 13, "Ga 4s": 5, "the rest": 8}, "states_at_the_fermi_level_per_eV_per_atom_of_its_element": {"Fe 3d": 0.64, "Pd 4d": 0.16, "Ga 4s": 0.032, "Ga 4p": 0.15}}, "ground_state": {"method": "r²SCAN", "program": "our DFT code", "energy_above_hull_meV_per_atom": 98, "magnetic_order": "antiferromagnetic"}, "notes_on_the_results": {"notes": ["Within 1.5 eV of the Fermi level the density of states, per eV and atom and averaged over about 0.1 eV, is highest (1.05) at −0.70 eV. Within 1.5 eV of the Fermi level it is lowest (0.26) at +0.20 eV."]}, "run_times": {"this_property": ["Our DFT code, r²SCAN single point with density of states (8 atoms, 486 k-points, 2,816-point k-mesh for the density of states, spin-polarised): 21 s on 16 vCPUs (Intel Xeon)."]}}